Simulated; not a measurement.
{"series": "Decomposition of MI2 in the gas", "what_changes": "the metal M", "about": "These values are gathered from the members' own records, and the series may have further members that aren't given here. A pair of members is compared in the methods that have both. The methods disagree on it if two put it in opposite orders, each by more than any stated margin, and it's otherwise too close to tell if one is within that margin. Signs are counted likewise. A percentage is null where the mean size is within the margin. Agreement between methods doesn't show that they're right.", "quantities": [{"quantity": "log10 of the forward rate per second of the first step of decomposition, or of a ceiling on it, at 300 °C", "methods_and_checks": ["Single points in Gaussian bases in the DFT code, on PBE0-D3(BJ) structures, for the single steps that a search with the learned potential OrbMol-v2 found likeliest. Saddles have transition-state theory's rates, and bonds that break without one a ceiling, from rejoining at every collision. The rates are for 10 Pa of the vapour in 100 Pa of N2, and are forward ones alone, so less is lost where the products rejoin. Surfaces, chains and routes of several steps aren't counted, and can be far faster. Against 5 measured rates of silanes' and aluminium alkyls' eliminations at high pressure, the rates were off by a mean factor of 18.1 in ωB97M-V, 19.8 in PBE0-D3(BJ) and 86.0 in r²SCAN-D4. As free-energy barriers, in ωB97M-V, 8 differences between them of over 0.2 eV (0.68 on average) were 29% off, and 100% had the right sign. So ωB97M-V missed our pass mark (tenfold, with differences under 50% off and 85% right in sign). No transition metal's rate was checked, nor the slowing at low pressure."], "members": [{"member": "CoI2", "note": "In ωB97M-V at 300 °C the fastest is CoI2 → CoI + I, which has only a ceiling. It's for single molecules, with no oligomer counted. Its own record has doubts.", "ωB97M-V": -12.9, "PBE0-D3(BJ)": -14.9, "r²SCAN-D4": -15.7, "ωB97M(2)": -14.1, "CCSD(T)": -16.1}, {"member": "NiI2", "note": "In ωB97M-V at 300 °C the fastest is NiI2 → NiI + I, which has only a ceiling. It's for single molecules, with no oligomer counted. Its own record has doubts.", "ωB97M-V": -8.5, "PBE0-D3(BJ)": -11.0, "r²SCAN-D4": -14.9, "ωB97M(2)": -9.4, "CCSD(T)": -11.0}, {"member": "ZnI2", "note": "In ωB97M-V at 300 °C the fastest is ZnI2 → ZnI + I, which has only a ceiling. It's for single molecules, with no oligomer counted.", "ωB97M-V": -16.0, "PBE0-D3(BJ)": -16.4, "r²SCAN-D4": -16.4, "ωB97M(2)": -17.3, "CCSD(T)": -17.4}, {"member": "PtI2", "note": "In ωB97M-V at 300 °C the fastest is PtI2 → PtI + I, which has only a ceiling. It's for single molecules, with no oligomer counted. Its own record has doubts.", "ωB97M-V": -8.0, "PBE0-D3(BJ)": -11.4, "r²SCAN-D4": -13.6, "ωB97M(2)": -10.7, "CCSD(T)": -10.1}], "agreement": {"margin": 0.5, "all methods": {"on_each_member's_sign": {"agree": 4, "disagree": 0}, "on_each_pair's_order": {"agree": 5, "disagree": 1}}, "PBE0-D3(BJ) against ωB97M-V": {"on_each_member's_sign": {"agree": 4, "disagree": 0}, "on_each_pair's_order": {"agree": 5, "disagree": 0, "too_close_to_tell": 1}, "mean_difference": -2.07, "mean_absolute_difference_as_percent_of_the_mean_size": 18.3, "mean_absolute_difference_in_changes_between_members_as_percent_of_their_mean_size": 33.5}, "r²SCAN-D4 against ωB97M-V": {"on_each_member's_sign": {"agree": 4, "disagree": 0}, "on_each_pair's_order": {"agree": 5, "disagree": 0, "too_close_to_tell": 1}, "mean_difference": -3.8, "mean_absolute_difference_as_percent_of_the_mean_size": 33.5, "mean_absolute_difference_in_changes_between_members_as_percent_of_their_mean_size": 73.2}, "ωB97M(2) against ωB97M-V": {"on_each_member's_sign": {"agree": 4, "disagree": 0}, "on_each_pair's_order": {"agree": 5, "disagree": 0, "too_close_to_tell": 1}, "mean_difference": -1.52, "mean_absolute_difference_as_percent_of_the_mean_size": 13.4, "mean_absolute_difference_in_changes_between_members_as_percent_of_their_mean_size": 19.4}, "CCSD(T) against ωB97M-V": {"on_each_member's_sign": {"agree": 4, "disagree": 0}, "on_each_pair's_order": {"agree": 5, "disagree": 0, "too_close_to_tell": 1}, "mean_difference": -2.3, "mean_absolute_difference_as_percent_of_the_mean_size": 20.3, "mean_absolute_difference_in_changes_between_members_as_percent_of_their_mean_size": 20.4}}}]}